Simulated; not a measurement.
{"formula": "Be2MnCl6", "space_group": "C2/c", "property": "orbital make-up of the electronic states", "method": {"name": "r²SCAN+U (U = 1.7 eV on Mn), with Löwdin's projections of the states", "program": "our DFT code", "known_error": "In our tests on eleven compounds of Cr to Ni, VASP's U, which acts on other orbitals than our DFT code's, gave the d states 1 to 9 points more of the valence edge, in one made the lowest empty state another band's, and moved the d states' centre up by up to 0.4 eV and the anion's p down by up to 0.6 in the five where those were compared, while another choice of orbitals often changes a share by 10 to 60% of itself."}, "notes": ["Our DFT code projects the states on free atoms' orbitals, made orthogonal by Löwdin's method, and our own script averages over energy, so counts and shares are approximate.", "A shell's centre is the mean energy of the middle 80% of its filled states, over all its element's atoms, and its marks are the means around their 10% and 90% points. Its count includes its share of the bonds, so a formally empty shell has one too.", "Energies are from the valence-band top, and states are counted down to −12 eV, or −17 for Cl 3p. A shell may have gaps between its marks, so its centre is a mean and needn't be a level. Weight in a distant band can pull a mark far out, and the centre too.", "The U lowers the filled states of the shell that it acts on and raises the empty ones, so these figures depend on its size.", "The shares of the highest filled and the lowest empty state are means over any states that are degenerate with them. Those within 0.3 eV can differ, since a flatter band nearby can outweigh that state.", "The rest of the states lies in shells that aren't named, such as most elements' outer s, or in no orbital, as between the atoms. Most metals' empty p shells aren't projected on, so their neighbours' counts and shares take in part of that weight.", "The remaining notes are on the crystal's structure and ground state.", "In our tests on five chlorides and bromides, the gap in r²SCAN with a U was up to 1.5 eV too narrow.", "r²SCAN+U can choose the wrong magnetic order, or give one to a crystal that really has none."], "values": {"filled_shells": {"Mn 3d": {"electrons_per_atom": 5.2, "centre_eV": -2.35, "lower_mark_eV": -3.7, "upper_mark_eV": -0.3}, "Cl 3p": {"electrons_per_atom": 5.4, "centre_eV": -1.9, "lower_mark_eV": -4.0, "upper_mark_eV": -0.5}}, "shares_within_0.3_eV_of_the_valence_band_top_percent": {"Cl 3p": 75, "Mn 3d": 23, "the rest": 2}, "shares_within_0.3_eV_of_the_conduction_band_bottom_percent": {"Mn 3d": 88, "Cl 3p": 4, "the rest": 9}, "shares_of_the_highest_filled_state_percent": {"Cl 3p": 73, "Mn 3d": 25, "the rest": 2}, "shares_of_the_lowest_empty_state_percent": {"Mn 3d": 90, "Cl 3p": 2, "the rest": 8}}, "structure": {"cell": {"a": 12.631, "b": 12.507, "c": 5.839, "beta": 114.34}, "sites": [["Be", "8f", 0.2131, 0.0768, 0.3023], ["Mn", "4e", 0, 0.2911, 0.25], ["Cl", "8f", 0.1151, 0.4039, 0.5973], ["Cl", "8f", 0.1253, 0.2036, 0.0958], ["Cl", "8f", 0.1651, 0.062, 0.5944]], "relaxed_in": "r²SCAN+U (U = 1.7 eV on Mn)", "starting_structure": "a calculated one from the Alexandria database"}, "ground_state": {"method": "r²SCAN+U", "program": "our DFT code", "energy_above_hull_meV_per_atom": 38, "magnetic_order": "antiferromagnetic"}, "run_times": {"this_property": ["Our DFT code, r²SCAN+U single point with density of states (18 atoms, 45 k-points, 539-point k-mesh for the density of states, spin-polarised): 2.3 min on 16 vCPUs (Intel Xeon)."]}}